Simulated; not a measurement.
{"property": "core-level binding energies and their shifts (XPS)", "surface": "amorphous SiO₂ with 4.1 OH per nm²", "species": "CCTBA (dicobalt hexacarbonyl tert-butylacetylene), adsorbed whole. No atom of it is within bonding distance of the surface, and it has no ordinary hydrogen bond.", "structure_from": "r²SCAN+rVV10 in our DFT code relaxed it, after a search with a learned potential. It's the lowest structure found in which the adsorbate stays whole, and its reactions, which may lead lower, weren't searched for. In that functional it lies at -1.04 eV from the clean slab and the free adsorbate.", "series": ["Core levels after adsorption of CCTBA on hydroxylated amorphous oxides, changing the oxide", "Core levels after adsorption of CCTBA on hydroxylated SiO₂, changing its form and face", "Core levels after adsorption of CCTBA on the metals, nitrides and oxides that meet in selective deposition, changing the surface", "Core levels after adsorption of CCTBA on amorphous SiO₂, changing how the surface is ended"], "slab": "The slab was cut from a glass that the learned potential PET-MAD-S 1.6 quenched from the melt, and that r²SCAN+rVV10 relaxed to zero stress. Its lower part is held, and the cut bonds there are capped with H or OH. That potential chose which silanols to condense, and annealed the top, and r²SCAN+rVV10 then chose among several forms. Here its cell has 66 O, 29 Si, 22 H, 12 C and 2 Co in all, on 1.45 nm², which makes 0.69 of the added species per nm². This is one patch of 1.5 nm² of one glass, whose sites differ from each other and from other patches'. It has strained small rings, and hollows about 5 Å deep. The clean face is metastable, as a rearranged form of a slab of 101 atoms lies about 1.6 eV lower in r²SCAN+rVV10.", "definition": "A binding energy is the energy that takes one electron out of that atom's core shell, with the other electrons relaxed and the nuclei held, as in the main line of an X-ray photoelectron spectrum (XPS). It counts from the clean face's vacuum level, with the substrate's own lines held where they are on the clean face, as spectra are aligned in practice. A measured spectrum counts from the sample's Fermi level, and so lies several eV lower, so it's the distances between the lines here, the substrate's included, that compare with one. A shift is this line less the other, so that a positive one is a higher binding energy. Its initial-state part is the change in the depth of the shell's Kohn–Sham level without a hole, and its final-state part is the rest, which is negative where the hole is better screened. Satellites, multiplets and vibrations are left out.", "method": "Plane-wave PAW DFT in VASP 6.6.1, in r²SCAN, HSE06 and PBEsol, all on that one structure, with a cutoff of 450 eV, real-space projectors, Gaussian smearing of 0.05 eV, the Γ point, and the Coulomb kernel cut off across the vacuum. The PAW files are O, Si_GW, H, C and Co. Each energy is the difference of two self-consistent total energies, with and without the hole (ΔSCF). The hole is spherical and has no spin, and the rest of the core is frozen. The runs have no spin. The electron leaves the slab. Our own classical correction turns the thin slab, with a hole in every cell, into a thick solid with one hole. It treats the hole as a charge in a layered dielectric (after Komsa and Pasquarello, Phys. Rev. Lett. 110, 095505, 2013), whose permittivity is the slab's own answer to a field in r²SCAN. With a hole the bands' fillings are held, with few or no empty bands, so VASP's warnings of too few bands and of their order are expected. The energy is minimised until a step gains under 3 meV, or for at most 16 steps (twice, if those still gain over 30), in PBEsol from the ground state's orbitals, and then in each other functional from the last one's. That aims at the state which grows out of the ground state, though where the hole pulls an empty level down, electrons can drift into it. Charges are Bader's, from critic2, and count the hole's own. They're only a rough guide to a shift, since a hole makes its atom's basin swell, and the border between two atoms of one element moves easily. So a species' gain of Bader electrons overstates what the hole draws from the slab, most of all where its atom is bonded to the surface. A bond here is a distance within about 0.4 Å of the sum of two covalent radii.", "scale": "The calculation gives only differences, so each functional is made to match one measured line of each element, which no shift depends on: Co 2p3/2 at 778.06 eV from the Fermi level in CoTe₂ (as given by Shelke et al., 2025), with HSE06 made to match r²SCAN on CoCp(CO)2 gas instead; O 1s at 539.9 eV in H2O gas (as given by Ozaki et al., 2016); C 1s at 290.84 eV in CH4 gas (as given by Wang and Chong, 2025); Si 2p3/2 at 107.1 eV in SiH4 gas (our estimate from the 107.3 eV that Ozaki et al., 2016 give for Si 2p, which we take for the doublet's centre). ", "known_errors": "Our lab check was on OH, water and small molecules on oxides, half of them on TiO₂. r²SCAN missed 14 measured shifts between two lines of one element in one sample by 0.30 eV on average, or 11% of their mean size (HSE06 by 0.31 eV and PBEsol by 0.29 eV), and by 1.1 at most, and had the right sign in 14 of the 14 of 0.2 eV or more. It missed 4 distances between lines of unlike elements by 0.34 eV on average, or 0.16% (HSE06 by 0.26 eV and PBEsol by 0.53 eV), and by 0.5 at most. That met our own marks. It had no case like this one, with such a species on this sort of substrate, so these values' errors may be larger. A transition metal's own line in a compound is less sure: r²SCAN missed 6 measured shifts of Ti, Cr, Fe and Co between gases by 0.45 eV on average, or 18% (HSE06 by 0.30 eV). The scale of Co is set in a metallic crystal, and carries over to other materials less well. On such scales r²SCAN's binding energies of gases were off from measurements by -0.1 to +0.1 eV for Sn, -1.2 to -0.3 eV for Ti, -1.1 to -0.3 eV for Cr, +0.3 to +0.4 eV for Fe and +0.2 to +0.9 eV for Co (at most 0.3%), and no other element was tested. A distance between such a line and another element's has that error too, and shifts between like compounds should be surer. On the molecules by which we chose the PAW files, r²SCAN's shifts differed on average from those of all-electron PySCF, whose whole core relaxes, by 0.04 eV for Co (5%; 2 molecules; 0.17 eV in the final-state part alone), 0.03 eV for O (2%; 8 molecules; 0.05 eV in the final-state part alone), 0.05 eV for C (1%; 10 molecules; 0.03 eV in the final-state part alone) and 0.18 eV for Si (7%; 6 molecules; 0.11 eV in the final-state part alone). In tests on a few insulators and semiconductors, a line moved by 0.03 eV on average and 0.16 at most with the holes twice as far apart, at the same coverage (21 holes, in PBEsol); by 0.03 eV on average and 0.10 at most with a thicker slab (9 holes, in PBEsol); by 0.01 eV on average and 0.08 at most with a finer k-mesh (15 holes, in PBEsol); by 0.03 eV on average and 0.13 at most with a cutoff of 600 eV and exact projectors (9 holes, in r²SCAN). Between our thin slabs of one compound, the distance of the substrate's own lines from each other varies by up to about 0.4 eV (0.7 in SrTiO₃). No shift of a surface species from a free molecule was checked against measurements, and such a one also has the error of the face's vacuum level. The lines are for this coverage, and include the field of the species in the other cells. In three PBEsol tests outside metals, a quarter of the coverage moved a line by 0.14 to 0.37 eV, or 14 to 27% of the species' change to the vacuum level. A line also depends on its structure: bonds 0.02 Å shorter moved one molecule's Hf 4f by 0.22 eV.", "substrate": {"about": "Its own lines are of a hole on one atom near the clean slab's middle, which is only 5 Å under its outermost atoms, moved by their initial-state shifts to the mean of that element's atoms there.", "binding_energy_eV": {"Si 2p3/2": {"r²SCAN": 108.86, "HSE06": 108.91, "PBEsol": 108.59}, "O 1s": {"r²SCAN": 538.2, "HSE06": 538.17, "PBEsol": 538.16}}, "standard_deviation_of_those_atoms'_levels_in_r²SCAN_eV": {"Si": 0.18, "O": 0.16}, "electronic_permittivity_in_the_slab's_middle_in_r²SCAN": 2.3, "change_of_the_vacuum_level_from_the_clean_face's_in_r²SCAN_eV": 0.21}, "lines": [{"line": "Co 2p3/2", "atom": "Co1", "which_is": "Co in CCTBA (which has no bond to the surface), bonded to 5 C and Co", "atoms_like_it_with_itself": 2, "bond_lengths_ang": {"C": [1.75, 1.78, 1.8, 1.94, 1.95], "Co": [2.45]}, "height_over_the_clean_face's_outermost_heavy_atom_ang": 0.3, "binding_energy_eV": {"r²SCAN": 786.21, "HSE06": 786.03, "PBEsol": 786.15}, "shifts": [{"from": "free CCTBA's Co bonded to 5 C and Co", "eV": {"r²SCAN": -0.66, "HSE06": -0.63, "PBEsol": -0.71}, "initial-state_part_in_r²SCAN_eV": -0.02, "final-state_part_in_r²SCAN_eV": -0.64}], "in_r²SCAN": {"bader_charge_without_and_with_the_hole_e": [0.57, 0.4], "species'_gain_of_bader_electrons_with_the_hole": 0.05, "range_of_the_like_atoms'_initial-state_shifts_from_this_one_eV": [0.0, 0.1], "correction_for_the_hole's_images_already_included_eV": 2.42}}, {"line": "O 1s", "atom": "O2", "which_is": "O in CCTBA (which has no bond to the surface), bonded to C", "atoms_like_it_with_itself": 6, "bond_lengths_ang": {"C": [1.14]}, "height_over_the_clean_face's_outermost_heavy_atom_ang": 4.1, "binding_energy_eV": {"r²SCAN": 538.93, "HSE06": 538.92, "PBEsol": 538.91}, "shifts": [{"from": "the substrate's own line", "eV": {"r²SCAN": 0.72, "HSE06": 0.75, "PBEsol": 0.75}, "initial-state_part_in_r²SCAN_eV": 1.42, "final-state_part_in_r²SCAN_eV": -0.7}, {"from": "free CCTBA's O bonded to C", "eV": {"r²SCAN": -0.59, "HSE06": -0.59, "PBEsol": -0.63}, "initial-state_part_in_r²SCAN_eV": 0.0, "final-state_part_in_r²SCAN_eV": -0.59}], "in_r²SCAN": {"bader_charge_without_and_with_the_hole_e": [-1.14, -0.68], "species'_gain_of_bader_electrons_with_the_hole": 0.05, "range_of_the_like_atoms'_initial-state_shifts_from_this_one_eV": [-0.16, 0.1], "correction_for_the_hole's_images_already_included_eV": 2.56}}, {"line": "C 1s", "atom": "C3", "which_is": "C in CCTBA (which has no bond to the surface), bonded to O and Co", "atoms_like_it_with_itself": 6, "bond_lengths_ang": {"O": [1.14], "Co": [1.78]}, "height_over_the_clean_face's_outermost_heavy_atom_ang": 3.2, "doubt": "Its energy was slow to settle, probably as electrons drifted into a level that the hole pulls down. So every functional's value may include some or all of that transfer, and a measured line may be split, or lie higher. ", "binding_energy_eV": {"r²SCAN": 292.68, "HSE06": 293.04, "PBEsol": 292.65}, "shifts": [{"from": "free CCTBA's C bonded to O and Co (the mean of 6 such atoms, at 293.23 eV in r²SCAN, which lie from 293.15 to 293.38)", "eV": {"r²SCAN": -0.55, "HSE06": -0.55, "PBEsol": -0.59}, "initial-state_part_in_r²SCAN_eV": 0.02, "final-state_part_in_r²SCAN_eV": -0.57}], "in_r²SCAN": {"bader_charge_without_and_with_the_hole_e": [1.01, 0.44], "species'_gain_of_bader_electrons_with_the_hole": 0.05, "range_of_the_like_atoms'_initial-state_shifts_from_this_one_eV": [-0.21, 0.14], "correction_for_the_hole's_images_already_included_eV": 2.51}}, {"line": "C 1s", "atom": "C4", "which_is": "C in CCTBA (which has no bond to the surface), bonded to H, C and 2 Co", "atoms_like_it_with_itself": 1, "bond_lengths_ang": {"H": [1.08], "C": [1.35], "Co": [1.94, 1.94]}, "height_over_the_clean_face's_outermost_heavy_atom_ang": -0.1, "binding_energy_eV": {"r²SCAN": 289.58, "HSE06": 289.51, "PBEsol": 289.73}, "shifts": [{"from": "free CCTBA's C bonded to H, C and 2 Co", "eV": {"r²SCAN": -0.6, "HSE06": -0.6, "PBEsol": -0.64}, "initial-state_part_in_r²SCAN_eV": 0.05, "final-state_part_in_r²SCAN_eV": -0.65}], "in_r²SCAN": {"bader_charge_without_and_with_the_hole_e": [-0.31, -1.25], "species'_gain_of_bader_electrons_with_the_hole": 0.06, "correction_for_the_hole's_images_already_included_eV": 2.41}}, {"line": "C 1s", "atom": "C5", "which_is": "C in CCTBA (which has no bond to the surface), bonded to 2 C and 2 Co", "atoms_like_it_with_itself": 1, "bond_lengths_ang": {"C": [1.35, 1.5], "Co": [1.95, 1.97]}, "height_over_the_clean_face's_outermost_heavy_atom_ang": 0.5, "binding_energy_eV": {"r²SCAN": 289.72, "HSE06": 289.68, "PBEsol": 289.91}, "shifts": [{"from": "free CCTBA's C bonded to 2 C and 2 Co", "eV": {"r²SCAN": -0.61, "HSE06": -0.61, "PBEsol": -0.65}, "initial-state_part_in_r²SCAN_eV": 0.02, "final-state_part_in_r²SCAN_eV": -0.63}], "in_r²SCAN": {"bader_charge_without_and_with_the_hole_e": [-0.29, -1.16], "species'_gain_of_bader_electrons_with_the_hole": 0.05, "correction_for_the_hole's_images_already_included_eV": 2.43}}, {"line": "C 1s", "atom": "C6", "which_is": "C in CCTBA (which has no bond to the surface), bonded to 3 H and C", "atoms_like_it_with_itself": 3, "bond_lengths_ang": {"H": [1.09, 1.09, 1.09], "C": [1.54]}, "height_over_the_clean_face's_outermost_heavy_atom_ang": -1.1, "binding_energy_eV": {"r²SCAN": 289.31, "HSE06": 289.28, "PBEsol": 289.28}, "shifts": [{"from": "free CCTBA's C bonded to 3 H and C", "eV": {"r²SCAN": -1.16, "HSE06": -1.15, "PBEsol": -1.21}, "initial-state_part_in_r²SCAN_eV": -0.32, "final-state_part_in_r²SCAN_eV": -0.84}], "in_r²SCAN": {"bader_charge_without_and_with_the_hole_e": [0.05, -1.1], "species'_gain_of_bader_electrons_with_the_hole": 0.06, "range_of_the_like_atoms'_initial-state_shifts_from_this_one_eV": [-0.18, 0.15], "correction_for_the_hole's_images_already_included_eV": 2.32}}, {"line": "C 1s", "atom": "C7", "which_is": "C in CCTBA (which has no bond to the surface), bonded to 4 C", "atoms_like_it_with_itself": 1, "bond_lengths_ang": {"C": [1.5, 1.53, 1.54, 1.54]}, "height_over_the_clean_face's_outermost_heavy_atom_ang": 0.4, "binding_energy_eV": {"r²SCAN": 290.33, "HSE06": 290.32, "PBEsol": 290.41}, "shifts": [{"from": "free CCTBA's C bonded to 4 C", "eV": {"r²SCAN": -0.86, "HSE06": -0.85, "PBEsol": -0.9}, "initial-state_part_in_r²SCAN_eV": -0.22, "final-state_part_in_r²SCAN_eV": -0.64}], "in_r²SCAN": {"bader_charge_without_and_with_the_hole_e": [0.14, -1.0], "species'_gain_of_bader_electrons_with_the_hole": 0.05, "correction_for_the_hole's_images_already_included_eV": 2.4}}], "agreement_of_the_functionals": {"shifts_whose_sign_they_agree_on": 8, "shifts_whose_sign_they_disagree_on": 0, "their_mean_span": "0.05 eV, or 7% of the shifts' mean size"}, "clean_face's_top_atoms'_binding_energies_in_r²SCAN_eV": ["O bonded to H and Si, 0.0 Å deep: 537.80", "O bonded to H and Si, 0.4 Å deep: 538.92", "O bonded to 2 Si, 2.8 Å deep: 538.15"], "structure": {"about": "In Å, with z along the outward normal. The atoms with lines are numbered, and the rest of the species and the slab's nearest atoms follow.", "cell_ang": [[12.048, 0.0, 0.0], [-0.184, 12.041, 0.0], [0.0, 0.0, 25.0]], "atoms": ["Co1 0.00 0.00 0.00", "O2 0.40 1.00 3.85", "C3 -0.29 1.13 2.96", "C4 -1.20 1.47 -0.38", "C5 -0.08 1.94 0.20", "C6 1.45 3.06 -1.35", "C7 0.92 3.05 0.09", "C 0.21 4.38 0.39", "C 2.08 2.88 1.07", "Co -1.37 1.32 1.55", "C -2.16 2.81 2.02", "O -2.69 3.77 2.36", "C -2.66 0.13 1.84", "O -3.46 -0.66 2.06", "C 0.65 -0.05 -1.62", "O 1.02 -0.02 -2.70", "C 1.40 -0.47 1.03", "O 2.24 -0.81 1.72", "C -0.91 -1.53 0.02", "O -1.44 -2.55 0.09", "H 0.88 5.21 0.15", "H -0.05 4.45 1.45", "H -0.70 4.48 -0.19", "H 0.64 3.03 -2.08", "H 2.03 3.97 -1.52", "H 2.11 2.21 -1.53", "H 1.73 2.90 2.10", "H 2.60 1.93 0.90", "H 2.80 3.69 0.93", "H -1.84 1.62 -1.24", "H -3.39 2.45 -0.19", "O 4.01 5.11 -1.08", "H 4.42 1.34 -0.44", "H -4.00 -1.89 0.07", "O 4.18 0.39 -0.30", "O -2.99 5.32 -1.01", "O -1.21 4.77 -2.77", "O -1.48 2.16 -3.82", "O -4.15 2.92 -0.56", "Si -2.00 6.04 -2.09", "O -1.30 -0.50 -4.26", "H 3.95 6.05 -1.33", "O -3.95 -1.37 -0.73", "O 3.08 -1.67 -1.46", "O -0.89 7.08 -1.58", "O 3.98 0.35 -2.94", "O 5.16 2.78 -0.78", "Si 5.08 4.11 -1.72", "O -0.43 9.22 -3.19", "O 3.21 5.58 -3.96", "Si -2.01 3.70 -3.72", "O -3.50 3.69 -3.07", "O 0.93 4.63 -4.87", "O 4.74 3.66 -3.26"]}, "run_times": ["the ground state of a slab in VASP, in PBEsol and then r²SCAN and then HSE06, with its answer to a field (131 atoms): 1,318 s on 16 vCPUs (AMD EPYC).", "a core hole of a slab in VASP, in PBEsol and then r²SCAN and then HSE06, 7 runs (131 atoms): 748 to 1,139 s each on 16 vCPUs (AMD EPYC, Intel Xeon)."]}